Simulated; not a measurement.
{"formula": "RbLaMnWO6", "space_group": "P2_1", "property": "altermagnetism and spin splitting", "method": {"name": "r²SCAN+U (U = 1.7 eV on Mn and 3 eV on W)", "program": "dft", "known_error": "Its classing of a given order agreed with a second analysis for all 137 antiferromagnets in our tests, so it is as sure as the calculated order and structure."}, "notes": ["These values belong to the calculated collinear order, which may well not be the real one, and another order would have others.", "The values leave out spin–orbit coupling.", "The remaining notes are on the crystal's structure and ground state.", "In our tests on oxides of divalent Mn or Ni, the gap in r²SCAN with a U was mostly too narrow, by up to 1.8 eV.", "r²SCAN+U can choose the wrong magnetic order, or give one to a crystal that really has none."], "caution": "The crystal's structure or ground state is in some doubt; see the notes after the results.", "values": {"is_altermagnet": false, "largest_spin_moment_within_a_sphere_μB": 4.2, "best_other_order_less_best_altermagnet_meV_per_magnetic_atom": -1.5}, "structure": {"cell": {"a": 5.712, "b": 5.689, "c": 8.211, "beta": 90.41}, "sites": [["Rb", "2a", 0.2427, 0, -0.0004], ["La", "2a", 0.2416, 0.0173, 0.4988], ["Mn", "2a", 0.2564, 0.5055, 0.7546], ["W", "2a", 0.2445, 0.5031, 0.2526], ["O", "2a", -0.0054, 0.2308, 0.7428], ["O", "2a", 0.0268, 0.2515, 0.2555], ["O", "2a", 0.1869, 0.4928, 0.497], ["O", "2a", 0.2784, 0.5024, 0.03], ["O", "2a", 0.4762, 0.7448, 0.3039], ["O", "2a", 0.5064, 0.7761, 0.6959]], "relaxed_in": "r²SCAN+U (U = 1.7 eV on Mn and 3 eV on W)", "starting_structure": "a calculated one from the Materials Project"}, "ground_state": {"method": "r²SCAN+U", "program": "dft", "energy_above_hull_meV_per_atom": 0, "magnetic_order": "antiferromagnetic"}, "notes_on_the_results": {"notes": ["In the calculated order, spins are parallel out to 5.69 Å, and opposed in all of the Mn–Mn pairs at 5.71 Å and in all at 5.75 Å. The real crystal's pattern can be another.", "It isn't an altermagnet, since a translation takes one spin's atoms to the other's, which makes the two spins' bands the same at every k-point. Of the orders that were searched, the best altermagnet lies 1.5 meV per Mn higher. That compares the best order of each sort on the structure and k-points of the search's rougher runs, and so leaves out what each gains by relaxing.", "The remaining notes are on the crystal's structure and ground state.", "In rougher runs, whose k-points may differ, another magnetic order lies only 1.5 meV per Mn above the one that is given, and has a gap in r²SCAN+U that is about 0.3 eV narrower."]}}